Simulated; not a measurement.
{"formula": "Y2TaPt4Si3", "space_group": "P-4m2", "property": "plasma frequency and Fermi velocity", "method": {"name": "r²SCAN", "program": "The DFT code and BoltzTraP2 26.3.1", "known_error": "In our tests on 28 metals, its plasma frequencies missed the measured ones by 13% in the median and were mostly too high, most of all in the magnets Fe and FeSn, at 1.7 and 2.6 times the measured."}, "notes": ["BoltzTraP2 interpolated the bands from 288 irreducible k-points. The sums over the Fermi surface are at 300 K, without spin–orbit coupling. The plasma frequency is Drude's, unscreened. All electrons are taken to have one mean free path λ, which isn't calculated. Correlations that make electrons heavier are left out."], "values": {"plasma_frequency_eV": 2.79, "rms_fermi_velocity_1e5_m_per_s": 3.33, "resistivity_times_mean_free_path_1e-16_ohm_m2": 23.8, "lowest_plasma_frequency_eV": 1.98, "highest_plasma_frequency_eV": 3.11, "resistivity_times_mean_free_path_along_best_axis_1e-16_ohm_m2": 19.5, "resistivity_times_mean_free_path_along_worst_axis_1e-16_ohm_m2": 43.3}, "structure": {"cell": {"a": 4.141, "c": 10.438}, "sites": [["Y", "2g", 0, 0.5, 0.2635], ["Ta", "1a", 0, 0, 0], ["Pt", "1c", 0.5, 0.5, 0.5], ["Pt", "1d", 0, 0, 0.5], ["Pt", "2g", 0, 0.5, 0.8588], ["Si", "1b", 0.5, 0.5, 0], ["Si", "2g", 0, 0.5, 0.6332]], "relaxed_in": "r²SCAN", "starting_structure": "a calculated one from the Alexandria database"}, "ground_state": {"method": "r²SCAN", "program": "dft", "energy_above_hull_meV_per_atom": 61, "magnetic_order": "none"}, "notes_on_the_results": {"notes": ["The plasma frequency is 3.11 eV in the ab plane and 1.98 along c, with a root mean square of 2.79. On their own k-mesh, these sums have 0.48 states per eV and atom at the Fermi level.", "The resistivity times λ is 19.5 × 10⁻¹⁶ Ω m² in the ab plane and 43.3 along c, with a harmonic mean of 23.8."]}, "run_times": {"this_property": ["r²SCAN single point with band energies (10 atoms, 256 k-points, bands at 50 k-points): 37 s on 4 vCPUs (Intel Xeon).", "r²SCAN single point with band energies, 4 runs (10 atoms, 256 k-points): from 15 s (bands at 288 k-points) to 32 s (bands at 320 k-points) on 16 vCPUs (Intel Xeon), summing to 97 s.", "BoltzTraP2, band interpolation and Boltzmann transport, 3 runs (10 atoms, 6 bands): from 4 s (126 irreducible k-points) to 6 s (288 irreducible k-points) on 4 vCPUs (AMD EPYC), summing to 15 s.", "Together these used 29 vCPU-minutes."]}}